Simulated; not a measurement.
{"formula": "CuMg2InS4", "space_group": "I-42m", "property": "point defect", "of": {"defect": "Al on Mg's site"}, "method": {"name": "DD-RSH-CAM supercell at one k-point, with the atoms held where r²SCAN left them after a search in PBEsol, and corrected for its size", "program": "VASP 6.6.1, with our DFT code for the band gap and the permittivities, and pydefect 0.10.1 for the correction", "known_error": "Seventeen donors' levels were 0.19 eV from measured ones on average, but the six deeper than 0.1 eV were 0.4 off and the worst 1.7."}, "notes": ["Charges from +1 to −1 were calculated, in a supercell of 48 atoms whose images lie 10.5 Å apart. There, at one mean-value k-point, away from Γ, VASP relaxed eleven defect structures with PBEsol, and then, with r²SCAN, the best at each charge that the defect held. A relaxation stops, often at its first step in the second functional, once it is predicted to gain under 4 meV more in the first or 8 meV in the second, and that gain is counted. One that runs out of steps may have up to 50 meV left. The size correction (after Kumagai and Oba) uses a static permittivity of 7.9 to 8.0 by axis.", "Only the nearest neighbours are listed, so longer bonds may be left out.", "A shallow level's depth isn't the hybrid's own, since the model takes its mass and permittivity from the study in r²SCAN.", "The remaining notes are on the crystal's structure and ground state.", "r²SCAN puts Cu's and Ag's filled d levels too high, so such a compound's gap is typically 0.6 to 1.1 eV too narrow, and can close."], "structure": {"cell": {"a": 5.609, "c": 11.159}, "sites": [["Cu", "2a", 0, 0, 0], ["Mg", "4d", 0, 0.5, 0.25], ["In", "2b", 0, 0, 0.5], ["S", "8i", 0.2385, 0.2385, 0.1223]], "relaxed_in": "r²SCAN", "starting_structure": "a calculated one, made by putting other elements into a structure from the Materials Project or the Crystallography Open Database and relaxing it with the learned potential PET-OMat"}, "values": {"host_band_gap_eV": 3.33, "stable_charges": [1, 0], "further_charges_may_be_stable": true, "transition_levels": [{"charges": "+1/0", "above_valence_band_eV": 3.28, "below_conduction_band_eV": 0.05, "kind": "shallow donor"}]}, "ground_state": {"method": "r²SCAN", "program": "our DFT code", "energy_above_hull_meV_per_atom": 28, "magnetic_order": "none"}, "notes_on_the_results": {"notes": ["VASP then ran DD-RSH-CAM on four of the defect's structures and on the perfect cell, with the atoms held. Those are the states that were stable in r²SCAN or might become so, and the hybrid hasn't tested any other charge. The valence-band top is the perfect cell's highest level, moved by r²SCAN's step from its k-point to the true top, and the gap of 3.3 eV is DD-RSH-CAM's by our DFT code. DD-RSH-CAM's share of exact exchange falls from 100% at short range to 18% at long range, which is the inverse of the crystal's electronic permittivity, and is half way between at 0.4 Å. In our tests DD-RSH-CAM gives Cu₂O its measured gap, but makes those of CuCl, CuBr and CuI 0.5 to 0.8 eV too wide.", "As the Fermi level rises through the gap, the defect's charge goes from +1 to 0. (+1/0) is shallow: no deeper state of its electron was found, and a hydrogen-like model with a calculated band mass of 0.24 free-electron masses binds it by roughly 0.052 eV. No negative state was found to be stable in the gap (but no starting structure put a second electron into the first one's distortion).", "Counting from the valence-band top, the study from r²SCAN's energies, in HSE06's gap of 2.4 eV, has (+1/0) at 2.20 eV. That puts (+1/0) 0.20 eV below HSE06's conduction-band bottom. That study's energy at a charge of 0 isn't plain r²SCAN's, whose self-interaction tends to spread a carrier. The trapped electron's energy is taken from its orbital, as calculated in the same structure without that carrier. Not all of that study's levels are settled.", "At a charge of +1, it has 4 S at 2.29 Å, where Mg had 4 S at 2.44 Å."]}, "run_times": {"this_property": ["Our DFT code, r²SCAN DFPT permittivity and Born charges with their ground state (8 atoms, 5×5×5 k-mesh, further k-points of its own for the field's response): 19 s on 16 vCPUs (AMD EPYC).", "Our DFT code, RPA@r²SCAN dielectric matrix at one q-point with its ground state (8 atoms, 4 k-points, 732 empty bands, 150 eV screening cutoff): 13 s on 16 vCPUs (AMD EPYC).", "Our DFT code, DD-RSH-CAM single point (8 atoms, 75 k-points): 32 s on 16 vCPUs (AMD EPYC).", "Our DFT code, r²SCAN single point (8 atoms, 75 k-points): 8 s on 4 vCPUs (AMD EPYC).", "Our DFT code, HSE06 single point (8 atoms, 75 k-points): 22 s on 16 vCPUs (AMD EPYC).", "Our DFT code, r²SCAN single point with band energies (8 atoms, 5×5×5 k-mesh, bands at 4 k-points): 8 s on 4 vCPUs (AMD EPYC).", "Our DFT code, r²SCAN DFPT Γ-point phonons, permittivity and Born charges with their ground state (8 atoms, 5×5×5 k-mesh, further k-points of its own for the field's response): 29 s on 16 vCPUs (AMD EPYC).", "pydefect, finite-size charge corrections, 19 runs: 2 to 3 s each on 4 vCPUs, summing to 46 s.", "Its runs, timed or not, include those on the perfect crystal, and the semilocal search for the defect's structures."]}}